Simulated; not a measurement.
{"formula": "BaYb2CuO5", "space_group": "Pnma", "property": "the elastic constants, and the bulk, shear and Young's moduli", "method": {"name": "small strains, starting from the crystal as relaxed in PBE", "program": "our DFT code", "run_in": "PBE", "as_run": ["Our DFT code strained the relaxed crystal, in PBE."], "in_general": "The cell is strained slightly along each independent direction, its atoms are relaxed, and the elastic constants are read from the stresses, in the ground state's own method and magnetic order. The moduli are Hill's means for a dense polycrystal at 0 K. They say how a perfect crystal gives at first, and nothing of when it yields or breaks. Our DFT code, VASP or ABINIT gives the forces and stresses, and our own scripts fit the constants to them. Outside our DFT code they also relax the atoms, and they correct VASP's stress for its cutoff.", "caveats": ["The ground state's runs didn't search the filling of the open d or f shell, so a state of lower energy, perhaps with a gap, may have been missed."]}, "notes": ["Our DFT code strained the relaxed crystal, in PBE."], "caution": "Some of these results are doubtful; see the notes after them.", "values": {"bulk_modulus_in_GPa": null, "shear_modulus_in_GPa": null, "Young's_modulus_in_GPa": null}, "structure": {"cell": {"a": 12.132, "b": 5.634, "c": 7.234}, "sites": [["Ba", "4c", 0.0966, 0.25, 0.0639], ["Yb", "4c", 0.2141, 0.25, 0.6096], ["Yb", "4c", 0.4273, 0.25, 0.8907], ["Cu", "4c", 0.3383, 0.25, 0.2748], ["O", "4c", 0.4015, 0.25, 0.5823], ["O", "8d", 0.0692, 0.5088, 0.6618], ["O", "8d", 0.2303, 0.0066, 0.3506]], "relaxed_in": "PBE", "starting_structure": "a measured one from the Crystallography Open Database"}, "notes_on_the_results": {"notes": ["Stiffness: no reliable result. A strained cell lies 1.0 meV per atom higher than it would if its stress were linear in the strain, so the stresses give no reliable elastic constants. That can happen where a strain lets an open shell's orbitals or spins settle into another state, or where the crystal is near an instability.", "A linear fit to the stresses all the same gives, in GPa, C₁₁ = 187, C₁₂ = 64.3, C₁₃ = 70.1, C₂₂ = 249, C₂₃ = 56.4, C₃₃ = 144, C₄₄ = 48.2, C₅₅ = 65.9, C₆₆ = 37.5 (atoms relaxed under strains of about 2%, x along a and y in the plane of a and b). Hill's mean of those gives a bulk modulus of 105 GPa and a shear modulus of 54.0 GPa. These numbers may be far off, and don't count as results."]}, "run_times": {"this_calculation": ["Our DFT code, PBE relaxation in a fixed cell for the elastic constants, with its SCF unconverged, 8 runs (36 atoms, 252 k-points, spin-polarised): 8.6 to 83 min each on 16 vCPUs, summing to 4.2 h.", "Our DFT code, PBE relaxation in a fixed cell for the elastic constants, 7 runs (36 atoms, 252 k-points, spin-polarised): from 11 min (5 steps) to 76 min (7 steps) on 16 vCPUs, summing to 6.5 h.", "Our DFT code, PBE single point for the elastic constants (36 atoms, 252 k-points, spin-polarised): 9.1 min on 16 vCPUs (Intel Xeon).", "Together these used 174 vCPU-hours."]}}